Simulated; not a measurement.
{"subject": "a clean grain boundary", "material": "Ga2O3 (β phase)", "boundary": "(-101) twin boundary", "method": "Plane-wave PAW DFT in our DFT code, at 0 K, without vibrations or spin–orbit coupling. The cell is a periodic bicrystal of 120 atoms, with two equivalent boundaries about 17 Å apart. r²SCAN relaxed its atoms (to 0.01 eV/Å, from a shaken start in place of the program's test for saddles) and its third vector, with the other two held at r²SCAN's bulk lattice. The boundary's energy is the bicrystal's excess over the perfect crystal, on the same k-points in the plane. The work of separation is the energy to part one boundary into two faces in the same repeat, so it has no plastic work and no larger reconstruction. The faces are as the cut leaves them, and may keep part of the boundary. They may also be rough, or rebuild within that repeat as they relax. r²SCAN relaxed the faces on a coarser mesh, and their energy is on the bicrystal's. The values in HSE06 and PBEsol are single points on r²SCAN's structures, scaled evenly to each method's own bulk volume. The bicrystal's mesh has 12 k-points (8 in HSE06), a Gaussian smearing of 0.01 eV is extrapolated to none, and the smooth cutoff's middle is 540 eV in r²SCAN, 510 eV in HSE06 and 510 eV in PBEsol. The search for lower electronic states was on for these energies.", "search": "Potentials only proposed the structures. 1,168 trials, many with annealing, varied the grains' slide and the boundary's number of atoms, in repeats of up to 2 coincidence cells, at the crystal's own composition. Most ran on the learned potential NEP89, and the learned potential PET-MAD ranked the best. The first two searches, which were independent, ended on the same energy. r²SCAN relaxed 4 candidates, and this is the lowest that ended soundly, or the simplest within 0.003 J/m² plus 0.7% of it. The cut is the weakest that the potential found in 433 trials, in the boundary's own repeat and a larger one. It tried flat and wavy cuts, and others from annealing which side each atom goes to, on a fitted count of broken bonds.", "lab_check": "Too few measurements could be compared to pass or fail our energies of oxides' boundaries. The mean error of r²SCAN was 0.83 J/m² for 2 loosely measured polycrystals, MgO and Al₂O₃ (45% of their size). Two or three ordered boundaries stood for each.", "our_tests": "These are of samples from all our crystals. Of 62 boundaries searched again, about three times as long and from other seeds, 4 fell by 3 to 5% in energy and no other by over 1%. In 30, grains 1.7 times as thick changed the energy by 1.3% on average (at most 6.5%), and the excess volume by 0.03 Å (10% of its mean). Relaxing 13 again, with no symmetry and the program's own tolerances and test for saddles, left 12 within 0.5%, while one grain of the other transformed. On six, VASP's r²SCAN was within 3% of our DFT code's in the work of separation, and in the energy within 4%, or 0.003 J/m² for a twin of 0.02.", "doubts": ["Its work of separation is an upper bound, as a larger repeat or a further search may find a weaker cut.", "Some of these results are doubtful; see the notes after them."], "geometry": {"relation": "The upper grain is the lower one turned by 180° about the boundary's normal.", "disorientation_deg": 180, "lower_grain's_directions": {"x": "[010]", "y": "[-10-1]"}, "r²SCAN_lattice_constants_A": [12.257, 3.04, 5.809], "r²SCAN_beta_deg": 103.8, "space_group": "C2/m", "in_series": ["twins by 180° about the boundary's normal"]}, "boundary_energy_J_m2": {"r²SCAN": 1.146, "HSE06": 1.138, "PBEsol": 1.04}, "work_of_separation_J_m2": {"r²SCAN": 1.49, "HSE06": 1.07, "PBEsol": 1.27}, "agreement": "The methods agree on the sign of the boundary's energy, and span 9% of r²SCAN's value. The methods agree on the sign of the work of separation, and span 28% of r²SCAN's value.", "r²SCAN_plain_faces": {"about": "r²SCAN relaxed the perfect crystal's slab, 14 Å thick or more and in its smallest repeat, at the flat cut on this plane that the potential found weakest. Where the grains' planes differ, it's the mean of their two slabs. Those faces may be polar, and then lie far above the reconstructed ones that a real crystal would have. The work to those faces is the work of that cleaving less the boundary's energy.", "work_of_cleaving_the_perfect_crystal_J_m2": 3.1, "work_of_separation_to_those_faces_J_m2": 1.96}, "r²SCAN_form": {"about": "A bond joins unlike atoms within 2.6 Å, so any between like atoms go uncounted. An atom is disturbed if its nearest shells, of twelve or more atoms, lie, as a root mean square, over a tenth of the shortest bond from their places in either grain. A hole's radius is the distance from its middle to the nearest nucleus. Counts are for one boundary.", "excess_volume_A3_per_A2": 0.08, "repeat_in_coincidence_cells": 1, "repeat's_area_A2": 37.2, "the_boundary's_plane_is": "no mirror or glide plane", "disturbed_atoms_per_nm2": 40.3, "net_bonds_missing_per_nm2": 0.0, "bonds_cut_in_separation_per_nm2": 16.1, "shortest_distances_A": {"bicrystal": {"Ga–Ga": 3.04, "Ga–O": 1.79, "O–O": 2.34}, "bulk": {"Ga–Ga": 3.04, "Ga–O": 1.83, "O–O": 2.62}}, "roomiest_hole's_radius_A": {"bicrystal": 2.2, "bulk": 1.92}}, "r²SCAN_sites": {"about": "The 12 most disturbed of the boundary's unlike sites, and then the bulk's. The bulk's charges and moments are each element's mean.", "columns": ["element", "height_over_the_boundary_A", "in_each_repeat", "bonds", "shortest_bond_A", "mean_bond_A", "voronoi_volume_A3", "bader_charge_e"], "rows": [["O", -0.65, 1, 3, 1.79, 1.91, 13.7, -1.31], ["Ga", 1.31, 1, 4, 1.81, 1.83, 10.2, 1.95], ["Ga", 0.54, 1, 5, 1.9, 1.94, 9.3, 1.96], ["O", 0.19, 1, 4, 1.9, 2.02, 10.9, -1.32], ["O", 0.94, 1, 3, 1.82, 1.91, 12.4, -1.32], ["O", 1.29, 1, 3, 1.84, 1.86, 10.6, -1.34], ["O", -0.44, 1, 3, 1.81, 1.89, 12.8, -1.32], ["Ga", 0.47, 1, 5, 1.9, 1.95, 9.8, 1.98], ["O", -2.04, 1, 3, 1.81, 1.84, 11.0, -1.34], ["Ga", -1.52, 1, 6, 1.9, 1.99, 8.0, 2.03], ["Ga", -1.65, 1, 4, 1.81, 1.85, 10.7, 1.94], ["O", 1.7, 1, 4, 1.95, 1.98, 10.3, -1.33], ["Ga", "bulk", null, 4, 1.83, 1.84, 9.9, 1.99], ["Ga", "bulk", null, 6, 1.94, 2.0, 8.1, 1.99], ["O", "bulk", null, 3, 1.83, 1.91, 12.2, -1.33], ["O", "bulk", null, 4, 1.87, 2.01, 10.8, -1.33], ["O", "bulk", null, 3, 1.84, 1.87, 11.5, -1.33]]}, "band_edges_eV": {"about": "The bicrystal's levels are of its sampled k-points alone, which can miss their extremes by tenths of an eV, and a level within about 0.05 eV of an edge can't be told from it. The grains' edges are the perfect crystal's, aligned by the potentials at the atoms in their middles, and where the grains differ, the edge nearer to midgap is taken, and their offset alone narrows the cell's gap. A level beyond its edge, or a gap wider than the crystal's, comes from that sampling or the thin grains, and means only that no level was found in the gap there.", "r²SCAN": {"gap": 2.41, "the_perfect_crystal's_gap": 3.02, "highest_filled_level_over_the_valence_edge": 0.34, "lowest_empty_level_over_the_conduction_edge": -0.17, "upper_grain's_edges_over_the_lower's": -0.1}, "HSE06": {"gap": 3.55, "the_perfect_crystal's_gap": 4.18, "highest_filled_level_over_the_valence_edge": 0.35, "lowest_empty_level_over_the_conduction_edge": -0.18, "upper_grain's_edges_over_the_lower's": -0.1}, "PBEsol": {"gap": 1.7, "the_perfect_crystal's_gap": 2.23, "highest_filled_level_over_the_valence_edge": 0.31, "lowest_empty_level_over_the_conduction_edge": -0.12, "upper_grain's_edges_over_the_lower's": -0.1}}, "r²SCAN_other_forms": [{"repeat_in_coincidence_cells": 2, "boundary_energy_J_m2": 1.24, "excess_volume_A3_per_A2": 0.48}, {"repeat_in_coincidence_cells": 1, "boundary_energy_J_m2": 1.257, "excess_volume_A3_per_A2": 0.1}], "r²SCAN_structure": {"about": "The relaxed bicrystal, in Cartesian Å. One boundary lies at z = 17.02, and the other at about -1.", "cell": [[3.04, 0.0, 0.0], [0.0, 12.247, 0.0], [0.0, 5.377, 34.042]], "atoms": ["O 1.52 10.09 0.20", "Ga 1.52 12.12 0.51", "Ga 1.52 6.97 0.65", "O 0.00 7.88 1.04", "Ga 0.00 2.60 1.22", "O 1.52 1.61 1.28", "Ga 0.00 9.67 1.63", "O 0.00 11.60 1.83", "O 1.52 5.57 1.86", "O 1.52 9.45 2.79", "O 0.00 3.36 2.94", "Ga 0.00 5.34 3.12", "Ga 0.00 12.23 3.60", "O 0.00 7.15 3.80", "O 1.52 0.98 3.84", "Ga 1.52 8.15 4.08", "Ga 1.52 2.87 4.28", "O 1.52 4.87 4.48", "O 0.00 10.97 4.93", "O 0.00 2.68 5.49", "O 1.52 8.75 5.84", "Ga 1.52 10.76 6.11", "Ga 1.52 5.42 6.27", "O 0.00 6.43 6.51", "O 1.52 12.63 6.66", "Ga 0.00 1.40 6.82", "Ga 0.00 8.25 7.17", "O 0.00 10.25 7.42", "O 1.52 4.22 7.66", "O 1.52 8.03 8.35", "O 0.00 2.00 8.59", "Ga 0.00 4.00 8.85", "Ga 0.00 10.84 9.19", "O 1.52 11.87 9.35", "O 0.00 5.82 9.50", "Ga 1.52 6.83 9.74", "Ga 1.52 13.74 9.90", "O 1.52 3.50 10.17", "O 0.00 9.57 10.53", "O 0.00 13.52 11.09", "O 1.52 7.38 11.54", "Ga 1.52 9.37 11.73", "Ga 1.52 4.09 11.93", "O 1.52 11.26 12.17", "O 0.00 5.10 12.22", "Ga 0.00 12.26 12.42", "Ga 0.00 6.91 12.90", "O 0.00 8.88 13.07", "O 1.52 2.80 13.23", "O 1.52 6.68 14.15", "O 0.00 12.90 14.18", "Ga 0.00 2.57 14.39", "O 1.52 10.64 14.73", "Ga 0.00 9.65 14.79", "O 0.00 4.37 14.98", "Ga 1.52 5.28 15.37", "Ga 1.52 12.37 15.50", "O 1.52 14.40 15.82", "O 0.00 8.79 16.37", "O 0.00 11.89 16.58", "O 1.52 4.82 17.21", "Ga 1.52 8.22 17.49", "Ga 1.52 2.88 17.57", "O 0.00 7.08 17.96", "O 1.52 13.38 18.31", "Ga 0.00 12.35 18.33", "Ga 0.00 5.36 18.57", "O 0.00 3.30 18.72", "O 1.52 9.40 18.98", "O 1.52 5.41 19.79", "O 0.00 11.60 20.01", "Ga 0.00 9.56 20.16", "Ga 0.00 14.97 20.58", "O 0.00 7.74 20.83", "O 1.52 13.98 20.83", "Ga 1.52 6.74 21.06", "Ga 1.52 12.06 21.35", "O 1.52 10.09 21.54", "O 0.00 3.96 21.92", "O 0.00 12.30 22.52", "O 1.52 6.17 22.85", "Ga 1.52 4.18 23.11", "Ga 1.52 9.51 23.32", "O 0.00 8.50 23.55", "O 1.52 14.57 23.68", "Ga 0.00 13.55 23.87", "Ga 0.00 6.67 24.17", "O 0.00 4.67 24.42", "O 1.52 10.73 24.70", "O 1.52 6.89 25.36", "O 0.00 12.95 25.63", "Ga 0.00 10.95 25.88", "Ga 0.00 16.32 26.19", "O 1.52 15.30 26.38", "O 0.00 9.12 26.51", "Ga 1.52 8.11 26.74", "Ga 1.52 13.44 26.95", "O 1.52 11.45 27.21", "O 0.00 5.32 27.53", "O 0.00 13.66 28.14", "O 1.52 7.54 28.51", "Ga 1.52 5.56 28.71", "Ga 1.52 10.89 28.99", "O 0.00 9.88 29.23", "O 1.52 15.90 29.23", "Ga 0.00 14.90 29.47", "Ga 0.00 8.06 29.90", "O 0.00 6.03 30.05", "O 1.52 12.21 30.27", "O 1.52 8.22 31.08", "O 0.00 14.32 31.33", "Ga 0.00 12.26 31.49", "Ga 0.00 5.27 31.72", "O 1.52 16.49 31.75", "O 0.00 10.54 32.10", "Ga 1.52 14.74 32.49", "Ga 1.52 9.40 32.57", "O 1.52 12.80 32.84", "O 0.00 5.73 33.47", "O 0.00 8.83 33.69"]}, "notes_on_the_results": {"doubts": ["On average its cut runs about 3 Å to one side of the boundary's plane, so one face may keep most or all of the boundary."]}, "run_times": ["search for the boundary's low forms, on the learned potential NEP89 (in LAMMPS) and the learned potential PET-MAD, 2 runs: 1,190 to 1,249 s each on 16 vCPUs (Intel Xeon).", "r²SCAN relaxation of the bulk, in our DFT code (10 atoms): 30 s on 16 vCPUs (AMD EPYC).", "r²SCAN relaxation of one form of the boundary, with single points of it and of the perfect crystal, in our DFT code, 3 runs (120 atoms): 92 to 121 s each on 16 vCPUs (AMD EPYC, Intel Xeon).", "r²SCAN relaxation of one form of the boundary, with single points of it and of the perfect crystal, in our DFT code (230 atoms): 333 s on 32 vCPUs (Intel Xeon).", "r²SCAN single points of the bicrystal and the perfect crystal, in our DFT code, 2 runs (120 atoms): 120 to 552 s each on 16 vCPUs (AMD EPYC, Intel Xeon).", "search for the weakest cut, on the learned potential PET-MAD, 2 runs (120 to 240 atoms): 165 to 401 s each on 16 vCPUs (AMD EPYC, Intel Xeon).", "r²SCAN relaxation and single point of the cleaved cell, in our DFT code, 3 runs (50 to 120 atoms): 41 to 385 s each on 16 vCPUs (AMD EPYC).", "r²SCAN relaxation and single point of the cleaved cell, in our DFT code, 4 runs (120 to 480 atoms): 26 to 72 s each on one H100.", "search for the weakest cut, by annealing on broken bonds and then on the learned potential PET-MAD, 2 runs (120 to 240 atoms): 392 to 742 s each on 16 vCPUs (AMD EPYC).", "HSE06 relaxation of the bulk, in our DFT code (10 atoms): 154 s on 16 vCPUs (AMD EPYC).", "HSE06 single points of the bicrystal and the perfect crystal, in our DFT code (120 atoms): 76 s on one H100.", "HSE06 single point of the cleaved cell, in our DFT code (120 atoms): 55 s on one H100.", "PBEsol relaxation of the bulk, in our DFT code (10 atoms): 39 s on 16 vCPUs (AMD EPYC).", "PBEsol single points of the bicrystal and the perfect crystal, in our DFT code (120 atoms): 194 s on 16 vCPUs (Intel Xeon).", "PBEsol single point of the cleaved cell, in our DFT code (120 atoms): 12 s on one H100.", "r²SCAN single points of the bicrystal and the perfect crystal, in our DFT code (230 atoms): 167 s on 32 vCPUs (AMD EPYC).", "search for the perfect crystal's weakest flat cut, on the learned potential PET-MAD (50 atoms): 45 s on 8 vCPUs (Intel Xeon).", "search for the weakest cut, on the learned potential PET-MAD (480 atoms): 650 s on 32 vCPUs (Intel Xeon)."]}